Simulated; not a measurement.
{"formula": "K2NaGaAs2", "space_group": "Ibam", "property": "relaxed structure and formation energy", "method": {"name": "r²SCAN+rVV10", "program": "dft", "known_error": "On compounds with a large volume per atom in our tests, it missed measured formation enthalpies by 0.06 eV per atom and volumes by 1.7% on average. Its competing phases and elements may have used any of our builds. Put on one zero, their energies agreed within 0.13 meV per atom in nine of ten, but about one magnetic run in fifty ended in another state."}, "notes": ["A learned potential took the relaxation's first steps, and DFT finished it. No distortion of lower symmetry was looked for, except any that an order of spins or orbitals brings, so the crystal may be unstable against one.", "The hull is built from a list of measured and predicted phases of these elements, in the same method. Most of those were relaxed by a learned potential and then loosely by DFT, which in a few left the potential's cell as it was.", "Our list of phases has no other structure of this formula, so none was compared.", "The gap in r²SCAN+rVV10 is typically 20 to 30% too narrow, by our tests."], "values": {"formation_energy_eV_per_atom": -0.646, "energy_above_hull_meV_per_atom": 0, "cohesive_energy_eV_per_atom": 2.67, "band_gap_eV": 1.44, "gap_is_direct": true, "least_direct_gap_eV": 1.44, "density_g_per_cm3": 3.32, "volume_Å3_per_atom": 26.78, "magnetic_order": "none", "dimensions_of_bonding": 3, "is_polar": false, "nearest_neighbours_Å": {"Ga–As": 2.55, "Na–As": 2.93, "K–As": 3.29}, "neighbours": {"K": "5 As at 3.29 to 3.76 Å, 2 Na at 3.42 Å and 2 Ga at 3.49 Å [1 more As at 3.97 Å]", "Na": "4 As at 2.93 Å [NaAs₄ tetrahedron, angles 95 to 123°]", "Ga": "4 As at 2.55 Å [GaAs₄ tetrahedron, angles 100 to 116°]", "As": "2 Ga at 2.55 Å (80° apart), 2 Na at 2.93 Å and 5 K at 3.29 to 3.76 Å"}, "shortest_distances_of_other_pairs_Å": {"Na–Na": 3.27, "Ga–Ga": 3.27, "Na–Ga": 3.34, "K–K": 3.99}, "lowest_mixture_of_other_formulas": [{"formula": "K3Ga2As3", "space_group": "Cmce", "share_of_atoms": 0.508, "formation_energy_eV_per_atom": -0.608, "structure_is_by_analogy": true}, {"formula": "K6Na3GaAs4", "space_group": "P6_3/mmc", "share_of_atoms": 0.333, "formation_energy_eV_per_atom": -0.593, "structure_is_by_analogy": true}, {"formula": "Na6GaAs3", "space_group": "P-1", "share_of_atoms": 0.159, "formation_energy_eV_per_atom": -0.577, "structure_is_from": "the Materials Project"}], "energy_above_that_mixture_meV_per_atom": -48}, "measured": ["Measured at an unlisted temperature: a = 6.733 Å, b = 14.809 Å and c = 6.574 Å (Zeitschrift für Kristallographie 193, 285, 1990; COD 8104487). The relaxed volume is 1.9% smaller. In the measured cell, the relaxed fractional coordinates put every atom within 0.03 Å of its measured place.", "Measured: density 3.25 g/cm³ (X-ray density).", "Measured: volume 27.31 Å³/atom (diffraction)."], "structure": {"cell": {"a": 6.671, "b": 14.743, "c": 6.535}, "sites": [["K", "8j", 0.2401, 0.1727, 0], ["Na", "4a", 0, 0, 0.25], ["Ga", "4b", 0.5, 0, 0.25], ["As", "8j", 0.2032, 0.4046, 0]], "relaxed_in": "r²SCAN+rVV10", "before_relaxation": {"source": "a measured one from the Crystallography Open Database", "space_group": "Ibam", "cell": {"a": 6.733, "b": 14.809, "c": 6.574}, "sites": [["K", "8j", 0.2417, 0.1742, 0], ["Na", "4a", 0, 0, 0.25], ["Ga", "4b", 0.5, 0, 0.25], ["As", "8j", 0.2015, 0.4054, 0]]}}, "notes_on_the_results": {"notes": ["Through its 4 As, Na shares edges with 2 Na and 2 Ga, and corners with 4 Ga. Through its 4 As, Ga shares edges with 2 Na and 2 Ga, and corners with 4 Na. That count leaves out K.", "The formation energy is relative to bcc K, bcc Na, α-Ga and grey As.", "The relaxed crystal is itself among the listed phases, one from the Materials Project, and the Materials Project or the COD lists a sample in its space group.", "No moments survive from a start with parallel spins.", "The band gap is direct, at Γ."]}, "run_times": {"relaxation_and_ground_state": ["r²SCAN+rVV10 single point, 2 runs (12 atoms): 14 s (128 k-points) and 18 s (32 k-points, spin-polarised) on 4 vCPUs (AMD EPYC).", "r²SCAN+rVV10 relaxation (12 atoms, 32 k-points, 5 steps): 15 s on 4 vCPUs (AMD EPYC).", "r²SCAN+rVV10 single point with band energies (12 atoms, 32 k-points, bands at 60 k-points): 5 s on 16 vCPUs (AMD EPYC).", "r²SCAN+rVV10 single point with band energies (12 atoms, 32 k-points, bands at 19 k-points): 13 s on 4 vCPUs (AMD EPYC).", "Together these used 5.3 vCPU-minutes."]}}